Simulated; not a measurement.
{"formula": "Ba6Sr7Ca16", "space_group": "Fm-3m", "property": "a calculation that gave no result", "of": {"calculation": "a calculation of field gradients", "settings": {"element": "Ba", "spin_orbit": false}}, "method": {"name": "a calculation of field gradients, for the crystal as relaxed in r²SCAN", "program": "dft"}, "caution": "The crystal's structure or ground state is in some doubt; see the notes after the results.", "structure": {"cell": {"a": 18.443}, "sites": [["Ba", "24e", 0.2975, 0, 0], ["Sr", "4a", 0, 0, 0], ["Sr", "24d", 0, 0.25, 0.25], ["Ca", "32f", 0.1207, 0.1207, 0.1207], ["Ca", "32f", 0.3256, 0.3256, 0.3256]], "relaxed_in": "r²SCAN", "starting_structure": "a calculated one from the Alexandria database"}, "ground_state": {"method": "r²SCAN", "program": "dft", "energy_above_hull_meV_per_atom": 65, "magnetic_order": "ferromagnetic"}, "notes_on_the_results": {"notes": ["The electrons settled in another state when they were calculated again.", "The remaining notes are on the crystal's structure and ground state.", "DFT often gives a metal weak moments that the real one lacks, so this one's may not be real."]}, "run_times": {"this_calculation": ["r²SCAN single point with electric field gradients, 2 runs (29 atoms, 4×4×4 k-mesh, spin-polarised): 2.4 to 5.7 min each on 16 vCPUs."]}}